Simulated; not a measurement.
{"formula": "TlAs4O6I", "space_group": "P6/mmm", "property": "spin–orbit splittings at the band edges", "method": {"name": "r²SCAN with spin–orbit coupling", "program": "dft", "known_error": "In our tests on 11 semiconductors with no atom heavier than tellurium, r²SCAN's split-off energies were typically 5% under the measured ones (in Carrier and Wei, arXiv:cond-mat/0403409), while its gaps are usually too narrow, and its spin splittings have had only one test against measurement (Sakano et al., arXiv:1205.3005)."}, "notes": ["The bands, and so the gap, were made self-consistent with spin–orbit coupling, with no atom moved.", "The crystal has an inversion, which with time reversal keeps every level twofold, so no band's spins are split.", "The remaining notes are on the crystal's structure and ground state.", "The gap in r²SCAN+rVV10 is typically 20 to 30% too narrow, by our tests.", "With spin–orbit coupling a gap in r²SCAN+rVV10 is usually too narrow, so it needn't be nearer the real one than the gap without."], "values": {"r²SCAN_gap_without_the_coupling_eV": 3.08, "r²SCAN_gap_with_the_coupling_eV": 2.97, "valence_top_at": "L", "conduction_bottom_at": "A", "valence_spin_splitting_meV": 0, "valence_spin_splitting_coefficient_α_eV_Å": 0, "conduction_spin_splitting_meV": 0, "conduction_spin_splitting_coefficient_α_eV_Å": 0}, "structure": {"cell": {"a": 5.292, "c": 9.117}, "sites": [["Tl", "1a", 0, 0, 0], ["As", "4h", "1/3", "2/3", 0.2873], ["O", "6i", 0.5, 0, 0.1808], ["I", "1b", 0, 0, 0.5]], "relaxed_in": "r²SCAN+rVV10", "starting_structure": "a calculated one, made by putting other elements into a structure from the Materials Project or the Crystallography Open Database and relaxing it with the learned potential PET-OMat"}, "ground_state": {"method": "r²SCAN+rVV10", "program": "dft", "energy_above_hull_meV_per_atom": 0, "magnetic_order": "none"}, "notes_on_the_results": {"notes": ["Without the coupling, the conduction edge at A has three levels within 206 meV. With it, the second pair of levels there lies 228 meV higher than the first, and the third 297 meV higher. The closest fit to one threefold level has a split-off energy of 172 meV. That doesn't count as a value, since without the coupling another level lies 686 meV higher, and the coupling here may be strong enough to mingle the two.", "Without the coupling, the valence edge isn't a threefold level that lies clear of the other bands, so it gets no split-off energy."]}, "run_times": {"this_property": ["r²SCAN single point, 2 runs (12 atoms): 8 s (75 k-points) and 14 s (196 k-points) on 4 vCPUs (Intel Xeon).", "r²SCAN single point with band energies, 3 runs (12 atoms, 75 k-points): from 9 s (bands at 6 k-points) to 18 s (bands at 49 k-points) on 4 vCPUs (Intel Xeon), summing to 38 s.", "r²SCAN+SOC single point with band energies (12 atoms, 75 k-points, with a search for the band edges over many further k-points): 11 s on 16 vCPUs (Intel Xeon).", "Together these used 6.9 vCPU-minutes."]}}